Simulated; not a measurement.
{"formula": "LiCaAlF6", "space_group": "P-31c", "property": "relaxed structure and ground state", "method": {"name": "r²SCAN+D4", "program": "dft", "in_general": "The crystal is relaxed with density functional theory in a plane-wave PAW code, using r²SCAN+D4, with spin. That is r²SCAN, a meta-GGA functional, with the D4 correction for dispersion forces. DFT starts from a learned potential's guess (PET-MAD or PET-OMat) where that lies near the starting structure, and from the starting structure too where the guess goes far. A few collinear magnetic orders are tried wherever a moment survives, and the relaxation keeps the starting symmetry unless such an order lowers it. All this is at 0 K, for perfectly ordered crystals, without zero-point energy, spin–orbit coupling or a Hubbard U. D4 adds an attraction between pairs of atoms, whose strength goes by their elements, their numbers of neighbours and their estimated charges, and a term for triples. For many elements the pairs' strength can change abruptly with the number of neighbours, which put steps of up to 40 meV per atom in the energies of their measured crystals as we scaled the cells. Such steps turned up with Be, Na, Mg, K, Ca, Cr, Mn, Fe, Co, Ni, Rb, Sr, Tc, Ru, Pd, In, Sn, Cs, Ba, Eu, Re, Os, Tl and Pb, though seldom with some of them. Smaller ones, of up to about 7 meV per atom, also turned up with some of the other elements, most often Mo and W."}, "notes": ["The dispersion term of r²SCAN+D4 can change abruptly with an atom's number of neighbours. As we scaled measured crystals' cells, this put steps of up to 25 meV per atom in the energies of some with Ca. We didn't check this crystal or its elements' references for such a step. One could make its cell and energy wrong."], "structure": {"cell": {"a": 4.974, "c": 9.626}, "sites": [["Li", "2c", "1/3", "2/3", 0.25], ["Ca", "2b", 0, 0, 0], ["Al", "2d", "2/3", "1/3", 0.25], ["F", "12i", 0.0277, 0.3754, 0.6432]], "relaxed_in": "r²SCAN+D4", "starting_structure": "a measured one from the Crystallography Open Database", "before_relaxation": {"space_group": "P-31c", "cell": {"a": 5.007, "c": 9.642}, "sites": [["Li", "2c", "1/3", "2/3", 0.25], ["Ca", "2b", 0, 0, 0], ["Al", "2d", "2/3", "1/3", 0.25], ["F", "12i", 0.0311, 0.3769, 0.6434]]}}, "values": {"volume_Å3_per_atom": 11.46, "density_g_per_cm3": 3.03, "formation_energy_eV_per_atom": -3.891, "band_gap_eV": 8.87, "least_direct_gap_eV": 8.9, "magnetic_order": "none"}, "measured": ["Measured at an unlisted temperature: a = 5.007 Å and c = 9.642 Å (Crystallography Reports 38, 446, 1993; COD 9012618). The relaxed volume is 1.5% smaller. In the measured cell, the relaxed fractional coordinates put every atom within 0.02 Å of its measured place."], "notes_on_the_results": {"notes": ["Relaxed LiCaAlF₆: space group P-31c, 18 atoms in the primitive cell, 11.46 Å³ per atom, 3.03 g/cm³", "Neighbours: Li has 6 F at 1.99 Å [LiF₆ octahedron, angles 77 to 96°]. Ca has 6 F at 2.27 Å [CaF₆ octahedron, angles 87 to 93°]. Al has 6 F at 1.81 Å [AlF₆ octahedron]. F has 1 Al at 1.81 Å, 1 Li at 1.99 Å and 1 Ca at 2.27 Å. The shortest Li–Al distance is 2.87 Å, Li–Ca 3.75 Å and Ca–Al 3.75 Å.", "Formation energy: −3.891 eV per atom, from bcc Li (space group Im-3m), fcc Ca (space group Fm-3m), fcc Al (space group Fm-3m) and F₂ molecules.", "Magnetism: no moments survive from a start with parallel spins.", "Band gap (r²SCAN+D4): 8.87 eV, indirect, from a point near k = (0.24, 0.19, 0.04) to Γ. The least direct gap is 8.90 eV, at Γ. Here k is in the reciprocal axes of the conventional cell."]}, "run_times": {"this_calculation": ["r²SCAN+D4 single point, 2 runs (18 atoms): 9 s (256 k-points) and 17 s (48 k-points, spin-polarised) on 4 vCPUs.", "r²SCAN+D4 relaxation (18 atoms, 48 k-points, 5 steps): 6 s on 4 vCPUs (AMD EPYC).", "r²SCAN+D4 single point with band energies, 2 runs (18 atoms, 48 k-points): 13 s (bands at 22 k-points) and 19 s (bands at 55 k-points) on 4 vCPUs (Intel Xeon).", "Together these used 4.3 vCPU-minutes."]}}